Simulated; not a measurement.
{"what": "The passage of one Sn atom through monolayer 1H-WS₂ with two neighbouring empty S columns.", "series": ["Metals through monolayer 1H-WS₂ with two neighbouring empty S columns (the metal changes)", "Sn through openings in monolayer 1H-WS₂ (the opening changes)"], "method": "Plane-wave PAW DFT in our DFT code, with a smooth cutoff about 330 eV, Gaussian smearing of 0.01 eV, a dipole correction and a search for lower electronic states at each minimum and top. Structures, and every value that names no other method, are from r²SCAN+rVV10 on Γ alone, at its own lattice constant. The values of HSE06+rVV10, rev-vdW-DF2, RPBE are single points at those structures, and not their own minima or saddles. HSE06's rVV10 has our DFT code's own fitted damping. RPBE has no dispersion. Each value under energies includes the change that r²SCAN+rVV10 gave on a Γ-centred 3×3 k-mesh. The periodic cell is neutral, with one guest, and the sheet free-standing, with no substrate, metal film or field. Energies are static, with no zero-point or thermal terms, and with collinear spin and no spin–orbit coupling.", "search": "The learned potential PET-MAD-S 1.6 proposed the structures: it dropped the atom on up to ten spots of each face (or of one, where they're alike) and put it at 16 random places in the sheet, all within 3.0 Å of the defect's middle, and relaxed 10 ways through, of which 3 had their minima relaxed in DFT. The minima and tops given here were then relaxed in r²SCAN+rVV10, with every atom free and the cell fixed, the tops by a climbing elastic band. The atom was also dropped into the widest channel in r²SCAN+rVV10 itself. The path is the lowest over all those hops, which may be joined through copies by symmetry. Hops that looked far lower than the highest weren't climbed. No path was tried on which the atom stays behind in place of one of the sheet's, so a lower route may exist.", "lab_check": "The barriers are unchecked, as we found no measured one for a metal's passage through a known opening. Against related measurements, mostly on supported sheets or bulk crystals, r²SCAN+rVV10 missed two of our marks. Taking a top under the free atom's energy plus 0.3 eV as passable, it gave 4 of 5 reported outcomes (3 of them inferred with DFT's help), but not the only one that was blocked, Au at bilayer silica. For K on graphene it gave a binding 46% (0.46 eV) stronger, and a height just over 7% lower, than those on graphite, against marks of 25% and 7%. It met our marks on 6 bond lengths in graphene's holes (1.2% off on average; 4 are EXAFS fits of N-doped carbon powders) and on adatoms' sites and magnetism (5 of 6 right, but not Co's site).", "known_errors": "The search can miss a lower path or minimum. A second one, with other random starts and twice the effort, moved 5 of 58 random cases' barriers by over 0.1 eV: one down by 0.4 eV (53%), and four up by 8 to 14%. Another learned potential led DFT to a barrier over 0.1 eV lower in 2 of 27 (by 4 to 5%), and to such a deeper minimum in 1 of 28 (by 7% of its binding). Cells about twice as large moved 10 barriers by 0.05 eV on average (1.5% of their mean, but 45% of the smallest), and their binding energies by up to 7%, though the cases that depend most on the k-mesh weren't among them. In 4 cases VASP, on the same structures, differed by up to 0.02 eV in the barrier (at most 8%) and up to 0.13 eV in the binding energy (29% of that one).", "definitions": "A minimum counts if the guest has pulled none of the sheet's atoms from its place and lies within 3.8 Å of the defect's axis, or else only where no other was found. A landing is the lowest such one that an atom dropped from that side relaxed into, which can lie within the sheet, or at which the proposed paths stopped at over 2.1 Å from the middle on that side, if the way from there has the same top. A barrier is the path's top over that landing, so it leaves out the energy to get away again afterwards. The binding energy is the free atom's and the empty sheet's, less that of the deepest minimum that counts, which needn't lie on the path. A height is over the sheet's middle plane, as that lies about the atom. The solid metal is β-Sn.", "empty_sheet": {"cell": "W27S50", "unstrained_lattice_constant_A": 3.17, "faces_are_alike": true, "widest_straight_channel_radius_to_the_nuclei_A": 1.65, "cell_moment_muB": {"r²SCAN+rVV10": 0.0, "HSE06+rVV10": 0.0, "rev-vdW-DF2": 0.0, "RPBE": 0.0}, "highest_filled_and_lowest_empty_level_from_the_upper_vacuum_eV": {"r²SCAN+rVV10": [-5.85, -5.03], "HSE06+rVV10": [-6.12, -4.89]}, "about": "This is the lowest form that was found from starts near the plain cut. One whose atoms have hopped to other sites could be lower.", "largest_move_as_the_opening_relaxed_A": 0.28}, "free_atom_moment_muB": {"r²SCAN+rVV10": 2.0, "HSE06+rVV10": 2.0, "rev-vdW-DF2": 2.0, "RPBE": 2.0}, "energies": {"barrier_from_above_eV": {"r²SCAN+rVV10": 3.34, "HSE06+rVV10": 2.95, "rev-vdW-DF2": 3.55, "RPBE": 3.97}, "binding_energy_eV": {"r²SCAN+rVV10": 3.41, "HSE06+rVV10": 3.73, "rev-vdW-DF2": 3.34, "RPBE": 2.5}, "top_over_the_free_atom_eV": {"r²SCAN+rVV10": -0.08, "HSE06+rVV10": -0.78, "rev-vdW-DF2": 0.22, "RPBE": 1.47}, "deepest_minimum_over_the_solid_metal_eV": {"r²SCAN+rVV10": -0.02}, "top_over_the_solid_metal_eV": {"r²SCAN+rVV10": 3.32}, "deepest_minimum_over_an_adatom_on_the_perfect_sheet_eV": {"r²SCAN+rVV10": -2.4, "HSE06+rVV10": -2.75, "rev-vdW-DF2": -2.31, "RPBE": -2.03}, "top_over_an_adatom_on_the_perfect_sheet_eV": {"r²SCAN+rVV10": 0.94, "HSE06+rVV10": 0.21, "rev-vdW-DF2": 1.25, "RPBE": 1.94}}, "agreement": {"barrier_from_above": "The 4 functionals span 1.02 eV (31% of r²SCAN+rVV10's value), and agree on the sign.", "binding_energy": "The 4 functionals span 1.23 eV (36% of r²SCAN+rVV10's value), and agree on the sign.", "top_over_the_free_atom": "The 4 functionals span 2.25 eV, and differ in sign."}, "rates": {"about": "log₁₀ of the passages a second of an atom at the upper landing, by Arrhenius's law with an assumed, and not calculated, attempt frequency of 10¹³ per second. It leaves out getting away on the far side, and the atom's leaving by easier ways.", "at_100_C": {"r²SCAN+rVV10": -32.1, "HSE06+rVV10": -26.8, "rev-vdW-DF2": -34.9, "RPBE": -40.6, "spread_in_decades": 13.8}, "at_400_C": {"r²SCAN+rVV10": -12.0, "HSE06+rVV10": -9.1, "rev-vdW-DF2": -13.6, "RPBE": -16.7, "spread_in_decades": 7.6}}, "landing_from_above": {"height_A": 2.39, "nearest_neighbours_A": {"S": [2.85], "W": [2.86, 2.94]}, "guest_hirshfeld_moment_muB": 0.0, "guest_bader_charge_e": 0.52, "largest_move_of_a_sheet_atom_A": 0.28, "cell_moment_muB": {"r²SCAN+rVV10": 0.0, "HSE06+rVV10": 0.0, "rev-vdW-DF2": 0.0, "RPBE": 0.0}, "highest_filled_and_lowest_empty_level_from_the_upper_vacuum_eV": {"r²SCAN+rVV10": [-5.62, -4.9], "HSE06+rVV10": [-5.9, -4.78]}}, "top_of_the_path": {"height_A": 0.0, "nearest_neighbours_A": {"W": [2.49, 2.51, 2.57, 3.08]}, "guest_hirshfeld_moment_muB": 0.0, "guest_bader_charge_e": -0.06, "sheet_bonds_opened": ["W–W from 2.84 to 4.77 Å"], "sheet_bonds_made": ["S–W from 3.93 to 2.48 Å", "S–W from 3.93 to 2.48 Å"], "largest_move_of_a_sheet_atom_A": 1.56, "cell_moment_muB": {"r²SCAN+rVV10": 0.0, "HSE06+rVV10": 0.0, "rev-vdW-DF2": 0.0, "RPBE": 0.0}, "highest_filled_and_lowest_empty_level_from_the_upper_vacuum_eV": {"r²SCAN+rVV10": [-5.56, -4.44], "HSE06+rVV10": [-5.82, -4.29]}, "energy_of_bending_the_sheet_alone_eV": 5.0}, "lower_minimum_with_an_atom_of_the_sheet_out_of_its_place": {"under_the_deepest_that_counts_eV": 0.2, "height_A": 2.36, "from_the_axis_A": 2.14, "nearest_neighbours_A": {"S": [2.75], "W": [2.86, 2.98]}, "sheet_bonds_opened": ["S–W from 2.39 to 3.92 Å", "S–W from 2.51 to 4.96 Å"], "sheet_bonds_made": ["S–W from 3.65 to 2.39 Å", "S–W from 4.74 to 2.43 Å"]}, "path": {"about": "From above to below, in r²SCAN+rVV10, without the finer mesh. Energies count from the landing from above, and the images' include the smearing's entropy.", "steps": [{"minimum_eV": 0.0, "height_A": 2.39, "nearest_neighbours_A": {"S": [2.85], "W": [2.86, 2.94]}}, {"hop": "climbed", "top_eV": 3.31, "images_height_A": [2.39, 2.22, 1.55, 0.98, 0.0, -0.76, -1.53, -2.17, -2.39], "images_eV": [0.0, 1.38, 2.47, 3.02, 3.31, 3.17, 2.5, 1.3, 0.0], "images_cell_moment_muB": [0, 0, 0, 0, 0, 0, 0, 0, 0]}, {"minimum_eV": 0.0, "height_A": -2.39, "nearest_neighbours_A": {"S": [2.85], "W": [2.86, 2.94]}}], "crosses_this_far_from_the_axis_A": 0.9, "higher_paths_tops_eV": [3.66, 4.06]}, "structures": {"about": "Cartesian positions in Å, from r²SCAN+rVV10, of the guest and of 24 of the sheet's atoms about its way.", "cell": [[14.265, 8.236, 0.0], [-14.265, 8.236, 0.0], [0.0, 0.0, 17.0]], "empty": ["W 3.91 -3.17 0.00", "W 2.15 -0.56 0.00", "S 3.81 -1.35 1.55", "S 3.81 -1.35 -1.55", "S -3.83 1.38 1.56", "S -3.83 1.38 -1.56", "W -0.69 -0.40 0.00", "W -2.21 2.18 0.00", "S -2.34 4.01 -1.55", "W 0.59 2.14 0.00", "S 2.17 1.25 1.56", "S 2.17 1.25 -1.56", "S 0.74 3.97 1.55", "S 0.74 3.97 -1.55", "W 3.87 2.24 0.00", "W -2.27 -3.11 0.00", "S -0.72 -4.00 1.56", "S -0.72 -4.00 -1.56", "W 0.79 -3.00 0.00", "S 2.30 -4.03 1.55", "S 2.30 -4.03 -1.55", "W -3.83 -0.41 0.00", "S -2.14 -1.23 1.59", "S -2.14 -1.23 -1.59"], "landing_from_above": ["Sn 0.52 -0.84 2.41", "W 3.95 -3.19 0.01", "W 2.24 -0.62 0.04", "S 3.91 -1.38 1.58", "S 3.85 -1.37 -1.55", "S -3.88 1.38 1.54", "S -3.86 1.39 -1.58", "W -0.83 -0.15 -0.02", "W -2.25 2.19 -0.01", "S -2.33 4.02 -1.56", "W 0.62 2.13 0.06", "S 2.25 1.28 1.61", "S 2.16 1.24 -1.50", "S 0.75 3.99 1.59", "S 0.74 3.96 -1.51", "W 3.90 2.24 0.01", "W -2.31 -3.11 -0.01", "S -0.71 -3.97 1.54", "S -0.70 -3.98 -1.55", "W 0.89 -3.00 0.01", "S 2.35 -4.05 1.57", "S 2.34 -4.05 -1.55", "W -3.92 -0.43 -0.03", "S -2.28 -1.24 1.55", "S -2.23 -1.25 -1.57"], "top_of_the_path": ["Sn 0.13 -0.84 0.00", "W 4.06 -3.25 0.00", "W 2.64 -0.65 0.00", "S 4.07 -1.46 1.63", "S 4.07 -1.46 -1.63", "S -3.73 1.36 1.53", "S -3.73 1.36 -1.53", "W -2.01 0.43 0.00", "W -2.35 2.79 0.00", "S -2.34 4.35 -1.69", "W 0.53 2.21 0.00", "S 2.22 1.25 1.52", "S 2.22 1.25 -1.52", "S 0.72 3.99 1.55", "S 0.72 3.99 -1.55", "W 3.88 2.20 0.00", "W -2.32 -3.20 0.00", "S -0.67 -4.03 1.55", "S -0.67 -4.03 -1.55", "W 1.05 -3.25 0.00", "S 2.49 -4.14 1.61", "S 2.49 -4.14 -1.61", "W -4.27 -0.65 0.00", "S -2.51 -1.35 1.58", "S -2.51 -1.35 -1.58"]}, "run_times": ["relaxation with r²SCAN+rVV10 in our DFT code (3 atoms): 5 s on 8 vCPUs (AMD EPYC).", "starting structures, relaxed by the learned potential PET-MAD-S 1.6 (77 atoms): 58 s on 4 vCPUs (AMD EPYC).", "r²SCAN+rVV10 relaxations in our DFT code, with searches for lower electronic states, 27 runs (77 to 78 atoms): 67 to 388 s each on 16 vCPUs (AMD EPYC, Intel Xeon).", "a search for resting places and paths, by the learned potential PET-MAD-S 1.6 (78 atoms): 2,306 s on 8 vCPUs (AMD EPYC).", "r²SCAN+rVV10 climbing elastic band in our DFT code, with a search for lower electronic states at its top, 6 runs (78 atoms): 506 to 1,088 s each on 16 vCPUs (Intel Xeon).", "single points in our DFT code, with searches for lower electronic states, by r²SCAN+rVV10, rev-vdW-DF2, RPBE, 4 runs (1 to 78 atoms): 109 to 368 s each on 16 vCPUs (AMD EPYC).", "HSE06+rVV10 single point in our DFT code, started from r²SCAN+rVV10's, with searches for lower electronic states, 2 runs (78 atoms): 29 to 43 s each on one H100.", "single points in our DFT code, with searches for lower electronic states, by r²SCAN+rVV10 (77 atoms): 200 s on 16 vCPUs (Intel Xeon).", "HSE06+rVV10 single point in our DFT code, started from r²SCAN+rVV10's, with searches for lower electronic states, 2 runs (1 to 77 atoms): 22 to 27 s each on one H200.", "r²SCAN+rVV10 relaxation of the solid metal in our DFT code (2 atoms): 19 s on 8 vCPUs (AMD EPYC)."]}